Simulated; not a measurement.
{"formula": "KNa3In9", "space_group": "Cmce", "property": "electric field gradients and quadrupole couplings", "method": {"name": "r²SCAN", "program": "dft", "known_error": "In our tests on 74 crystals, 83 quadrupole couplings of various elements lay typically 10% from the measured ones, and within 25% four times in five, though small ones can be far off."}, "notes": ["The gradients are for atoms at rest. Vzz is the tensor's principal value of largest size. A coupling is the size of eQVzz/h, for the isotope's tabulated quadrupole moment Q (Stone, IAEA, INDC(NDS)-0833, 2021). A site's number counts its element's sites in the structure's order.", "Spin–orbit coupling is left out, which can move the gradients at and beside In. In our tests it moved some heavy elements' by next to nothing, and Bi's in Bi₂Se₃ by over half."], "caution": "Some of these results are doubtful; see the notes after them.", "values": {"sites": {"K": {"Vzz_1e21_V_per_m2": 1.67, "asymmetry": 0.29, "isotope": "39K", "quadrupole_coupling_size_MHz": 2.44, "highest_NQR_line_MHz": 1.24}, "Na1": {"Vzz_1e21_V_per_m2": -0.75, "asymmetry": 0.32, "isotope": "23Na", "quadrupole_coupling_size_MHz": 1.89, "highest_NQR_line_MHz": 0.959}, "Na2": {"Vzz_1e21_V_per_m2": 0.63, "asymmetry": 0.79, "isotope": "23Na", "quadrupole_coupling_size_MHz": 1.59, "highest_NQR_line_MHz": 0.873}, "In1": {"Vzz_1e21_V_per_m2": -2.61, "asymmetry": 0.4, "Vzz_axis": "at 78° to its shortest bond (to In)", "isotope": "115In", "quadrupole_coupling_size_MHz": 48.7, "highest_NQR_line_MHz": 8.0}, "In2": {"Vzz_1e21_V_per_m2": -6.1, "asymmetry": 0.63, "Vzz_axis": "at 48° to its shortest bond (to In)", "isotope": "115In", "quadrupole_coupling_size_MHz": 114, "highest_NQR_line_MHz": 18.4}, "In3": {"Vzz_1e21_V_per_m2": -4.9, "asymmetry": 0.57, "Vzz_axis": "along b", "isotope": "115In", "quadrupole_coupling_size_MHz": 91.4, "highest_NQR_line_MHz": 14.8}, "In4": {"Vzz_1e21_V_per_m2": 2.64, "asymmetry": 0.38, "Vzz_axis": "along a", "isotope": "115In", "quadrupole_coupling_size_MHz": 49.4, "highest_NQR_line_MHz": 8.13}, "In5": {"Vzz_1e21_V_per_m2": 8.08, "asymmetry": 0.82, "Vzz_axis": "towards a neighbouring In", "isotope": "115In", "quadrupole_coupling_size_MHz": 151, "highest_NQR_line_MHz": 23.7}, "In6": {"Vzz_1e21_V_per_m2": -6.58, "asymmetry": 0.78, "Vzz_axis": "at 15° to its shortest bond (to In)", "isotope": "115In", "quadrupole_coupling_size_MHz": 123, "highest_NQR_line_MHz": 19.4}, "In7": {"Vzz_1e21_V_per_m2": -6.58, "asymmetry": 0.58, "Vzz_axis": "at 20° to its shortest bond (to In)", "isotope": "115In", "quadrupole_coupling_size_MHz": 123, "highest_NQR_line_MHz": 19.9}}}, "structure": {"cell": {"a": 9.986, "b": 16.602, "c": 17.562}, "sites": [["K", "8f", 0, 0.033, 0.1622], ["Na", "8e", 0.25, 0.3815, 0.25], ["Na", "16g", 0.1932, 0.2322, 0.0894], ["In", "8e", 0.25, 0.163, 0.25], ["In", "8f", 0, 0.1029, 0.6387], ["In", "8f", 0, 0.163, 0.4779], ["In", "8f", 0, 0.1741, 0.9137], ["In", "8f", 0, 0.2418, 0.7534], ["In", "16g", 0.1515, 0.0576, 0.3698], ["In", "16g", 0.2409, 0.0814, 0.9624]], "relaxed_in": "r²SCAN", "starting_structure": "a calculated one from the Materials Project"}, "ground_state": {"method": "r²SCAN", "program": "dft", "energy_above_hull_meV_per_atom": 0, "magnetic_order": "none"}, "notes_on_the_results": {"notes": ["By Löwdin's projections, In5's p orbital along the axis of Vzz holds 0.65 electrons, and the two across it 0.81 each on average; In6's p orbital along the axis of Vzz holds 0.75 electrons, and the two across it 0.68 each on average; In7's p orbital along the axis of Vzz holds 0.76 electrons, and the two across it 0.68 each on average. These counts move charge from anions to cations, so they compare only between sites with like neighbours, and to about 0.03 electron. In our tests an imbalance of under 0.2 electron followed the gradient poorly.", "Where the asymmetry is near 1, Vzz's sign and axis say little.", "The remaining notes are on the crystal's structure and ground state.", "In r²SCAN, a gap as narrow as this crystal's is often half the real one, or less."]}, "run_times": {"this_property": ["r²SCAN single point with electric field gradients (52 atoms, 32 k-points): 76 s on 16 vCPUs (Intel Xeon).", "r²SCAN single point (52 atoms, 32 k-points): 2.1 min on 16 vCPUs (Intel Xeon).", "Together these used 55 vCPU-minutes."]}}